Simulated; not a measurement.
{"series": "Core levels of the products of the adsorption of the chlorosilanes on hydroxylated wurtzite ZnO(0001), with 5.6 bridging OH per nm²", "what_changes": "the number of Cl", "about": "These values are gathered from the members' own records, and the series may have further members that aren't given here. A pair of members is compared in the methods that have both. The methods disagree on it if two put it in opposite orders, each by more than any stated margin, and it's otherwise too close to tell if one is within that margin. Signs are counted likewise. A percentage is null where the mean size is within the margin. Agreement between methods doesn't show that they're right.", "quantities": [{"quantity": "Si 2p3/2 binding energy from the clean face's vacuum level, in eV", "methods_and_checks": ["Plane-wave PAW DFT in VASP 6.6.1, as the difference of total energies with and without a core hole, corrected on a surface for the hole's periodic images. Each functional takes the same structure, which r²SCAN+rVV10 in our DFT code relaxed, mostly from a learned potential's proposal. Each element's binding energies are tied to one measured line, so the functionals' agreement on their size shows little, and it's their changes between members that test them. The runs have a frozen core, and on our test molecules r²SCAN's 2p shifts of Al, Si, P and S were on average 6 to 7% larger than all-electron PySCF's, by up to 0.6 eV, and some metals' were off by as large a share or more. A small shift whose initial- and final-state parts nearly cancel can be off by a larger one. A member with unlike atoms of an element gives the sort that its note names. Unless the quantity names an element, that atom can be of another element from one member to the next, as the one that binds comes first. Outside metals each face has its own zero, its vacuum level, so a change of binding energy between faces includes that of their potentials, and spectra wouldn't show it as it stands. Members can differ in their site and coverage, and their own records have the known errors."], "members": [{"member": "SiH4", "note": "2p3/2 of Si in SiH3, bonded to 3 H, and to O of the surface; its own record has a doubt; its sort is unchecked against measurements", "r²SCAN": 103.88, "HSE06": 103.86, "PBEsol": 103.86}, {"member": "SiH2Cl2", "note": "2p3/2 of Si in ClH2Si, bonded to 2 H and Cl, and to O of the surface; its own record has a doubt; its sort is unchecked against measurements", "r²SCAN": 105.0, "HSE06": 105.04, "PBEsol": 104.87}, {"member": "SiHCl3", "note": "2p3/2 of Si in Cl2HSi, bonded to H and 2 Cl, and to O of the surface; its own record has a doubt; its sort is unchecked against measurements", "r²SCAN": 105.78, "HSE06": 105.84, "PBEsol": 105.6}, {"member": "SiCl4", "note": "2p3/2 of Si in Cl3Si, bonded to 3 Cl, and to O of the surface; its own record has a doubt; its sort is unchecked against measurements", "r²SCAN": 106.48, "HSE06": 106.56, "PBEsol": 106.26}], "agreement": {"margin": 0.1, "all methods": {"on_each_member's_sign": {"agree": 4, "disagree": 0}, "on_each_pair's_order": {"agree": 6, "disagree": 0}}, "HSE06 against r²SCAN": {"on_each_member's_sign": {"agree": 4, "disagree": 0}, "on_each_pair's_order": {"agree": 6, "disagree": 0}, "mean_difference": 0.04, "mean_absolute_difference_as_percent_of_the_mean_size": 0.0, "mean_absolute_difference_in_changes_between_members_as_percent_of_their_mean_size": 3.7}, "PBEsol against r²SCAN": {"on_each_member's_sign": {"agree": 4, "disagree": 0}, "on_each_pair's_order": {"agree": 6, "disagree": 0}, "mean_difference": -0.137, "mean_absolute_difference_as_percent_of_the_mean_size": 0.1, "mean_absolute_difference_in_changes_between_members_as_percent_of_their_mean_size": 7.6}}}, {"quantity": "shift of the named atom's line from the free molecule's, in eV", "methods_and_checks": ["Plane-wave PAW DFT in VASP 6.6.1, as the difference of total energies with and without a core hole, corrected on a surface for the hole's periodic images. Each functional takes the same structure, which r²SCAN+rVV10 in our DFT code relaxed, mostly from a learned potential's proposal. Each element's binding energies are tied to one measured line, so the functionals' agreement on their size shows little, and it's their changes between members that test them. The runs have a frozen core, and on our test molecules r²SCAN's 2p shifts of Al, Si, P and S were on average 6 to 7% larger than all-electron PySCF's, by up to 0.6 eV, and some metals' were off by as large a share or more. A small shift whose initial- and final-state parts nearly cancel can be off by a larger one. A member with unlike atoms of an element gives the sort that its note names. Unless the quantity names an element, that atom can be of another element from one member to the next, as the one that binds comes first. Outside metals each face has its own zero, its vacuum level, so a change of binding energy between faces includes that of their potentials, and spectra wouldn't show it as it stands. Members can differ in their site and coverage, and their own records have the known errors."], "members": [{"member": "SiH4", "note": "2p3/2 of Si in SiH3, bonded to 3 H, and to O of the surface; counted from free SiH4's Si bonded to 4 H; its own record has a doubt; its sort is unchecked against measurements", "r²SCAN": -3.22, "HSE06": -3.24, "PBEsol": -3.24}, {"member": "SiH2Cl2", "note": "2p3/2 of Si in ClH2Si, bonded to 2 H and Cl, and to O of the surface; counted from free SiH2Cl2's Si bonded to 2 H and 2 Cl; its own record has a doubt; its sort is unchecked against measurements", "r²SCAN": -3.85, "HSE06": -3.84, "PBEsol": -3.86}, {"member": "SiHCl3", "note": "2p3/2 of Si in Cl2HSi, bonded to H and 2 Cl, and to O of the surface; counted from free SiHCl3's Si bonded to H and 3 Cl; its own record has a doubt; its sort is unchecked against measurements", "r²SCAN": -3.76, "HSE06": -3.76, "PBEsol": -3.78}, {"member": "SiCl4", "note": "2p3/2 of Si in Cl3Si, bonded to 3 Cl, and to O of the surface; counted from free SiCl4's Si bonded to 4 Cl; its own record has a doubt; its sort is unchecked against measurements", "r²SCAN": -3.72, "HSE06": -3.72, "PBEsol": -3.73}], "agreement": {"margin": 0.1, "all methods": {"on_each_member's_sign": {"agree": 4, "disagree": 0}, "on_each_pair's_order": {"agree": 4, "disagree": 0, "too_close_to_tell": 2}}, "HSE06 against r²SCAN": {"on_each_member's_sign": {"agree": 4, "disagree": 0}, "on_each_pair's_order": {"agree": 4, "disagree": 0, "too_close_to_tell": 2}, "mean_difference": -0.0025, "mean_absolute_difference_as_percent_of_the_mean_size": 0.2, "mean_absolute_difference_in_changes_between_members_as_percent_of_their_mean_size": 4.7}, "PBEsol against r²SCAN": {"on_each_member's_sign": {"agree": 4, "disagree": 0}, "on_each_pair's_order": {"agree": 4, "disagree": 0, "too_close_to_tell": 2}, "mean_difference": -0.015, "mean_absolute_difference_as_percent_of_the_mean_size": 0.4, "mean_absolute_difference_in_changes_between_members_as_percent_of_their_mean_size": 2.1}}}, {"quantity": "shift from the substrate's own line, of a surface atom that the species has changed, in eV", "methods_and_checks": ["Plane-wave PAW DFT in VASP 6.6.1, as the difference of total energies with and without a core hole, corrected on a surface for the hole's periodic images. Each functional takes the same structure, which r²SCAN+rVV10 in our DFT code relaxed, mostly from a learned potential's proposal. Each element's binding energies are tied to one measured line, so the functionals' agreement on their size shows little, and it's their changes between members that test them. The runs have a frozen core, and on our test molecules r²SCAN's 2p shifts of Al, Si, P and S were on average 6 to 7% larger than all-electron PySCF's, by up to 0.6 eV, and some metals' were off by as large a share or more. A small shift whose initial- and final-state parts nearly cancel can be off by a larger one. A member with unlike atoms of an element gives the sort that its note names. Unless the quantity names an element, that atom can be of another element from one member to the next, as the one that binds comes first. Outside metals each face has its own zero, its vacuum level, so a change of binding energy between faces includes that of their potentials, and spectra wouldn't show it as it stands. Members can differ in their site and coverage, and their own records have the known errors."], "members": [{"member": "SiH4", "note": "1s of surface O bonded to Zn, and to Si of the species; its own record has a doubt; its sort is unchecked against measurements. Its polar slab has a field that, by a PBEsol test of one ending, lowers the top's lines against the substrate's own by roughly 0.2 eV, which can be most of a shift.", "r²SCAN": 0.23, "HSE06": 0.26, "PBEsol": 0.16}, {"member": "SiH2Cl2", "note": "2p3/2 of surface Zn bonded to 3 O, and to Cl of the species; its own record has a doubt; its sort is unchecked against measurements. Its polar slab has a field that, by a PBEsol test of one ending, lowers the top's lines against the substrate's own by roughly 0.2 eV, which can be most of a shift.", "r²SCAN": 0.33, "HSE06": 0.36, "PBEsol": 0.29}, {"member": "SiHCl3", "note": "2p3/2 of surface Zn bonded to 3 O, and to Cl of the species; its own record has a doubt; its sort is unchecked against measurements. Its polar slab has a field that, by a PBEsol test of one ending, lowers the top's lines against the substrate's own by roughly 0.2 eV, which can be most of a shift.", "r²SCAN": 0.05, "HSE06": 0.08, "PBEsol": 0.02}, {"member": "SiCl4", "note": "2p3/2 of surface Zn bonded to 3 O, and to Cl of the species; its own record has a doubt; its sort is unchecked against measurements. Its polar slab has a field that, by a PBEsol test of one ending, lowers the top's lines against the substrate's own by roughly 0.2 eV, which can be most of a shift.", "r²SCAN": 0.05, "HSE06": 0.08, "PBEsol": 0.02}], "agreement": {"margin": 0.1, "all methods": {"on_each_member's_sign": {"agree": 2, "disagree": 0, "too_close_to_tell": 2}, "on_each_pair's_order": {"agree": 4, "disagree": 0, "too_close_to_tell": 2}}, "HSE06 against r²SCAN": {"on_each_member's_sign": {"agree": 2, "disagree": 0, "too_close_to_tell": 2}, "on_each_pair's_order": {"agree": 4, "disagree": 0, "too_close_to_tell": 2}, "mean_difference": 0.03, "mean_absolute_difference_as_percent_of_the_mean_size": 18.2, "mean_absolute_difference_in_changes_between_members_as_percent_of_their_mean_size": 0.0}, "PBEsol against r²SCAN": {"on_each_member's_sign": {"agree": 2, "disagree": 0, "too_close_to_tell": 2}, "on_each_pair's_order": {"agree": 4, "disagree": 0, "too_close_to_tell": 2}, "mean_difference": -0.0425, "mean_absolute_difference_as_percent_of_the_mean_size": 25.8, "mean_absolute_difference_in_changes_between_members_as_percent_of_their_mean_size": 12.7}}}, {"quantity": "Cl 2p3/2 binding energy from the clean face's vacuum level, in eV", "methods_and_checks": ["Plane-wave PAW DFT in VASP 6.6.1, as the difference of total energies with and without a core hole, corrected on a surface for the hole's periodic images. Each functional takes the same structure, which r²SCAN+rVV10 in our DFT code relaxed, mostly from a learned potential's proposal. Each element's binding energies are tied to one measured line, so the functionals' agreement on their size shows little, and it's their changes between members that test them. The runs have a frozen core, and on our test molecules r²SCAN's 2p shifts of Al, Si, P and S were on average 6 to 7% larger than all-electron PySCF's, by up to 0.6 eV, and some metals' were off by as large a share or more. A small shift whose initial- and final-state parts nearly cancel can be off by a larger one. A member with unlike atoms of an element gives the sort that its note names. Unless the quantity names an element, that atom can be of another element from one member to the next, as the one that binds comes first. Outside metals each face has its own zero, its vacuum level, so a change of binding energy between faces includes that of their potentials, and spectra wouldn't show it as it stands. Members can differ in their site and coverage, and their own records have the known errors."], "members": [{"member": "SiH2Cl2", "note": "2p3/2 of Cl, bonded to Zn of the surface; its own record has a doubt; its sort is unchecked against measurements", "r²SCAN": 201.52, "HSE06": 201.46, "PBEsol": 201.58}, {"member": "SiHCl3", "note": "2p3/2 of Cl, bonded to Zn of the surface; its own record has a doubt; its sort is unchecked against measurements", "r²SCAN": 201.28, "HSE06": 201.21, "PBEsol": 201.32}, {"member": "SiCl4", "note": "2p3/2 of Cl, bonded to Zn of the surface; its own record has a doubt; its sort is unchecked against measurements", "r²SCAN": 201.27, "HSE06": 201.21, "PBEsol": 201.32}], "agreement": {"margin": 0.1, "all methods": {"on_each_member's_sign": {"agree": 3, "disagree": 0}, "on_each_pair's_order": {"agree": 2, "disagree": 0, "too_close_to_tell": 1}}, "HSE06 against r²SCAN": {"on_each_member's_sign": {"agree": 3, "disagree": 0}, "on_each_pair's_order": {"agree": 2, "disagree": 0, "too_close_to_tell": 1}, "mean_difference": -0.0633, "mean_absolute_difference_as_percent_of_the_mean_size": 0.0, "mean_absolute_difference_in_changes_between_members_as_percent_of_their_mean_size": 4.0}, "PBEsol against r²SCAN": {"on_each_member's_sign": {"agree": 3, "disagree": 0}, "on_each_pair's_order": {"agree": 2, "disagree": 0, "too_close_to_tell": 1}, "mean_difference": 0.05, "mean_absolute_difference_as_percent_of_the_mean_size": 0.0, "mean_absolute_difference_in_changes_between_members_as_percent_of_their_mean_size": 8.0}}}]}